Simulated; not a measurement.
{"formula": "MgCoIrSn", "space_group": "F-43m", "property": "relaxed structure and formation energy", "method": {"name": "r²SCAN", "program": "our DFT code", "known_error": "On magnetic metals in our tests, it missed measured formation enthalpies by 0.08 eV per atom and volumes by 2% on average. Its competing phases and elements may have used any of our builds. Put on one zero, their energies agreed within 0.13 meV per atom in nine of ten, but about one magnetic run in fifty ended in another state."}, "notes": ["A learned potential took the relaxation's first steps, and DFT finished it. No distortion of lower symmetry was looked for, except any that an order of spins or orbitals brings, so the crystal may be unstable against one.", "The values with spin–orbit coupling rest on a further run, with no atom moved and the spins started along c. All the others leave it out. In our tests on six compounds, our DFT code and VASP differed by 0.01 eV per atom on average in the coupling's effect on the formation energy.", "The hull is built from a list of measured and predicted phases of these elements, in the same method. Most of those were relaxed by a learned potential and then loosely by DFT, which in a few left the potential's cell as it was.", "In our tests the cohesive energies of 22 transition metals missed by 0.4 eV per atom on average, and a compound carries its elements' errors in proportion.", "The states at the Fermi level are averaged over about 0.1 eV.", "Our list of phases has no other structure of this formula, so none was compared.", "r²SCAN puts the magnetic metals Cr, Fe and Co too low in energy beside many of their compounds, so one that has been made can seem unstable, most of all where that element is among its competing phases. In our tests, the formation energies of CoSb, Co₂P, Zr₂Co, HfCo₂, FeGe, FeSi and Cr₃Si lay about 0.1 to 0.2 eV per atom above measured ones, but those of Pt's alloys with Cr or Fe (CrPt₃, FePt, FePt₃ and Fe₃Pt) lay about as far below. r²SCAN puts grey tin, the reference for Sn, about 0.1 eV per atom too far below white tin, the metal (against the real difference in Mehl et al., arXiv:2010.07168). So a metal's formation energy can be about 0.1 eV too high for each Sn atom, as our fit to measured intermetallics also finds, with a wide scatter. That changes its energy above the hull only where elemental Sn is a competing phase.", "r²SCAN can give a metal moments that are too large, or that the real one lacks, and can choose the wrong order."], "caution": "Some of these results are doubtful; see the notes after them.", "values": {"formation_energy_eV_per_atom": -0.224, "energy_above_hull_meV_per_atom": 82, "cohesive_energy_eV_per_atom": 4.43, "band_gap_eV": 0.0, "states_at_fermi_level_per_eV_per_atom": 0.25, "unenhanced_sommerfeld_coefficient_mJ_per_K2_per_mol_of_atoms": 0.58, "density_g_per_cm3": 10.71, "volume_Å3_per_atom": 15.28, "magnetic_order": "antiferromagnetic", "kind_of_order_is_decided_in_this_method": true, "net_moment_μB_per_formula_unit": 0.0, "formation_energy_with_spin_orbit_eV_per_atom": -0.208, "band_gap_with_spin_orbit_eV": 0.0, "states_at_fermi_level_with_spin_orbit_per_eV_per_atom": 0.25, "dimensions_of_bonding": 3, "is_polar": false, "nearest_neighbours_Å": {"Co–Sn": 2.71, "Mg–Co": 2.71, "Mg–Ir": 2.71}, "neighbours": {"Mg": "4 Co at 2.71 Å, 4 Ir at 2.71 Å and 6 Sn at 3.13 Å", "Co": "4 Sn at 2.71 Å, 4 Mg at 2.71 Å and 6 Ir at 3.13 Å", "Ir": "4 Mg at 2.71 Å, 4 Sn at 2.71 Å and 6 Co at 3.13 Å", "Sn": "4 Co at 2.71 Å, 4 Ir at 2.71 Å and 6 Mg at 3.13 Å"}, "lowest_mixture_of_other_formulas": [{"formula": "Mg2IrSn", "space_group": "P6_3/mmc", "share_of_atoms": 0.375, "formation_energy_eV_per_atom": -0.452, "structure_is_from": "OQMD"}, {"formula": "Co", "share_of_atoms": 0.25}, {"formula": "IrSn2", "space_group": "Fm-3m", "share_of_atoms": 0.188, "formation_energy_eV_per_atom": -0.298, "structure_is_from": "the Materials Project"}, {"formula": "Mg2Ir3Sn", "space_group": "P-3m1", "share_of_atoms": 0.188, "formation_energy_eV_per_atom": -0.427, "structure_is_by_analogy": true}], "energy_above_that_mixture_meV_per_atom": 82}, "structure": {"cell": {"a": 6.252}, "sites": [["Mg", "4a", 0, 0, 0], ["Co", "4c", 0.25, 0.25, 0.25], ["Ir", "4d", 0.75, 0.75, 0.75], ["Sn", "4b", 0.5, 0.5, 0.5]], "relaxed_in": "r²SCAN", "before_relaxation": {"source": "a calculated one from the Open Quantum Materials Database", "space_group": "F-43m", "cell": {"a": 6.254}, "sites": [["Mg", "4a", 0, 0, 0], ["Co", "4c", 0.25, 0.25, 0.25], ["Ir", "4d", 0.75, 0.75, 0.75], ["Sn", "4b", 0.5, 0.5, 0.5]]}}, "notes_on_the_results": {"notes": ["The formation energy is relative to hcp Mg, ferromagnetic fcc Co (lower in r²SCAN than its usual form), fcc Ir and grey Sn.", "In its magnetic order, a distortion strains the crystal by up to 1.8%, which is averaged out in the structure that is given.", "Its electrons could fill whole bands, but these overlap the next by at least 0.88 eV."]}, "run_times": {"relaxation_and_ground_state": ["The learned potential PET-OMat, first guess at the structure, which DFT may not use (4 atoms): 6 s on 4 vCPUs (AMD EPYC).", "Our DFT code, r²SCAN single point, 7 runs: from 5 s (4 atoms, 9×9×9 k-mesh, light settings) to 27 s (8 atoms, 720 k-points, spin-polarised) on 4 vCPUs (AMD EPYC), summing to 1.7 min.", "Our DFT code, r²SCAN single point, 3 runs (16 atoms, spin-polarised): from 10 s (256 k-points, light settings) to 31 s (392 k-points) on 16 vCPUs (AMD EPYC), summing to 57 s.", "Our DFT code, r²SCAN relaxation (4 atoms, 9×9×9 k-mesh, spin-polarised, 4 steps): 12 s on 4 vCPUs (AMD EPYC).", "Our DFT code, r²SCAN relaxation, 3 runs (spin-polarised): from 9 s (8 atoms, 294 k-points, 4 steps) to 25 s (16 atoms, 147 k-points, 5 steps) on 16 vCPUs (AMD EPYC), summing to 46 s.", "Our DFT code, r²SCAN single point with band energies (16 atoms, 392 k-points, bands at 100 k-points, spin-polarised): 41 s on 16 vCPUs (AMD EPYC).", "Our DFT code, r²SCAN single point with density of states (16 atoms, 75 k-points, 600-point k-mesh for the density of states, spin-polarised): 22 s on 16 vCPUs (AMD EPYC).", "Our DFT code, r²SCAN+SOC single point with density of states (16 atoms, 75 k-points, 600-point k-mesh for the density of states): 36 s on 16 vCPUs (AMD EPYC).", "Together these used 62 vCPU-minutes."]}}